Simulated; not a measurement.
{"formula": "Ba2Mn2S5", "space_group": "P4/mmm", "property": "band gap", "method": {"name": "HSE06, without phonons or spin–orbit coupling", "program": "dft", "known_error": "In our tests HSE06 left no gap in two magnets that are measured to have one of about 1 eV or more."}, "notes": ["The calculation keeps the crystal's symmetry, so it could miss a gap that needs orbitals or charges to order, or atoms to pair.", "The remaining notes are on the crystal's structure and ground state.", "Without a U, r²SCAN can turn an insulating sulfide or selenide with moments into a metal, as r²SCAN did GaV₄S₈ in our tests, though most such metals had no gap in HSE06 either.", "r²SCAN can give a metal moments that are too large, or that the real one lacks, and can choose the wrong order."], "caution": "The crystal's structure or ground state is in some doubt; see the notes after the results.", "values": {"band_gap_eV": 0.0}, "structure": {"cell": {"a": 4.759, "c": 9.57}, "sites": [["Ba", "1a", 0, 0, 0], ["Ba", "1b", 0, 0, 0.5], ["Mn", "2h", 0.5, 0.5, 0.2416], ["S", "1c", 0.5, 0.5, 0], ["S", "4i", 0, 0.5, 0.2769]], "relaxed_in": "r²SCAN", "starting_structure": "a calculated one from the Alexandria database"}, "ground_state": {"method": "r²SCAN", "program": "dft", "energy_above_hull_meV_per_atom": 93, "band_gap_eV": 0.0, "magnetic_order": "antiferromagnetic", "kind_of_order_is_decided_in_this_method": false}, "notes_on_the_results": {"notes": ["The remaining notes are on the crystal's structure and ground state.", "The magnetic order is undecided, since the lowest states are too close to rank with confidence."]}, "run_times": {"this_property": ["HSE06 single point with band energies (18 atoms, 36 k-points, bands at 6 k-points, spin-polarised): 60 s on 16 vCPUs (AMD EPYC).", "HSE06 single point with band energies (18 atoms, 36 k-points, bands at 6 k-points, spin-polarised): 44 s on 32 vCPUs (AMD EPYC).", "PBEsol+U single point, 2 runs (18 atoms, 9 k-points, spin-polarised): 7 to 8 s each on 4 vCPUs (AMD EPYC).", "PBEsol+U search for the lowest filling of the orbitals (18 atoms, 9 k-points, spin-polarised, light settings): 7 s on 4 vCPUs (AMD EPYC).", "Together these used 41 vCPU-minutes."]}}